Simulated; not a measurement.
{"formula": "Ca2Pb", "space_group": "Pnma", "property": "point defect", "of": {"defect": "Ca vacancy", "site": ["Ca", "4c", 0.1575, 0.25, 0.5717]}, "method": {"name": "DD-RSH-CAM supercell at one k-point, with the atoms held where r²SCAN left them after a search in PBEsol, and corrected for its size", "program": "VASP 6.6.1, with our DFT code for the band gap and the permittivities, and pydefect 0.10.1 for the correction"}, "notes": ["The remaining notes are on the crystal's structure and ground state.", "The ground state's two gaps alone don't show whether spin–orbit coupling has inverted the bands.", "Without spin–orbit coupling, the gap in r²SCAN of a compound of Pb, Bi or Po can be far wider than the real one, as it is in PbTe and Bi₂Te₃.", "With spin–orbit coupling a gap in r²SCAN is usually too narrow, unless the bands are inverted, so it needn't be nearer the real one than the gap without."], "caution": "Some of these results are doubtful; see the notes after them.", "structure": {"cell": {"a": 7.991, "b": 5.111, "c": 9.581}, "sites": [["Ca", "4c", 0.021, 0.25, 0.184], ["Ca", "4c", 0.1575, 0.25, 0.5717], ["Pb", "4c", 0.2507, 0.25, 0.8928]], "relaxed_in": "r²SCAN", "starting_structure": "a calculated one from the Materials Project"}, "values": {"host_band_gap_eV": 0.27, "stable_charges": null, "transition_levels": [{"charges": "0/-1", "above_valence_band_eV": null, "below_conduction_band_eV": null}, {"charges": "-1/-2", "above_valence_band_eV": null, "below_conduction_band_eV": null}]}, "ground_state": {"method": "r²SCAN", "program": "our DFT code", "energy_above_hull_meV_per_atom": 0, "magnetic_order": "none"}, "notes_on_the_results": {"notes": ["Those differ slightly, which adds to the error of any difference between the runs, and can by itself fail a check.", "Charges from +2 to −2 were calculated, in a supercell of 48 atoms whose images lie 12.5 Å apart. There, at one mean-value k-point, away from Γ, VASP relaxed ten defect structures with PBEsol, and then, with r²SCAN, the best at each charge that the defect held. A relaxation stops, often at its first step in the second functional, once it is predicted to gain under 4 meV more in the first or 8 meV in the second, and that gain is counted. One that runs out of steps may have up to 50 meV left. The size correction (after Kumagai and Oba) uses a static permittivity of 23 to 28 by axis, from our DFT code's perturbation theory with r²SCAN. That functional gives this crystal a direct gap of only 0.31 eV, so the permittivity is a rough one, from a coarse k-mesh that avoids the points of high symmetry. Of two sites it is on the one that is lowest at a charge of 0, by 0.02 eV in PBEsol. Its other charges were started only there, and on another site its levels may differ.", "VASP then ran DD-RSH-CAM on one of the defect's structures and on the perfect cell, with the atoms held. Those are the states that were stable in r²SCAN or might become so, and the hybrid hasn't tested any other charge. The valence-band top is the perfect cell's highest level, moved by r²SCAN's step from its k-point to the true top, and the gap of 0.3 eV is DD-RSH-CAM's by our DFT code. These values leave out spin–orbit coupling, which narrows the ground state's gap by 0.12 eV. DD-RSH-CAM's share of exact exchange falls from 100% at short range to 6% at long range, which is the inverse of the crystal's electronic permittivity, and is half way between at 0.4 Å.", "As the Fermi level rises through the gap, the defect's charge seems to go from 0 to −1, then −2. (0/−1) isn't settled: at a charge of 0, a further hole may well be held like the one before it, but this method can't show by how much. (−1/−2) isn't settled: at a charge of −1, its hole might trap itself in so polar a crystal, and no distortion that would trap it was calculated. It isn't known whether the defect can turn positive.", "Counting from the valence-band top, the study from r²SCAN's energies, in HSE06's gap of 0.4 eV, has (0/−1) not settled; (−1/−2) not settled. Not all of that study's levels are settled.", "At a charge of −2, its 4 nearest Pb (at first 3.16 to 3.27 Å away) move about 0.05 Å outwards, and its 7 nearest Ca (at first 3.75 to 3.84 Å away) move about 0.2 Å inwards."], "on_the_method": {"known_error": "This sort of defect wasn't checked systematically, but donors' levels deeper than 0.1 eV were 0.4 eV from measured ones on average, and anion vacancies' 0.2 eV."}}, "run_times": {"this_property": ["Our DFT code, r²SCAN DFPT permittivity and Born charges with their ground state (12 atoms, 108 k-points, further k-points of its own for the field's response): 94 s on 16 vCPUs (AMD EPYC).", "Our DFT code, RPA@r²SCAN dielectric matrix at one q-point with its ground state (12 atoms, 2 k-points, 1,633 empty bands, 150 eV screening cutoff): 59 s on 16 vCPUs (AMD EPYC).", "Our DFT code, DD-RSH-CAM single point (12 atoms, 54 k-points): 3.7 min on 16 vCPUs (AMD EPYC).", "Our DFT code, DD-RSH-CAM's screened stand-in single point with band energies (12 atoms, 54 k-points, bands at 3 k-points): 4.8 min on 16 vCPUs (AMD EPYC).", "Our DFT code, r²SCAN single point (12 atoms, 24 k-points): 11 s on 4 vCPUs (AMD EPYC).", "Our DFT code, HSE06 single point with band energies (12 atoms, 54 k-points, bands at 3 k-points): 3.8 min on 16 vCPUs (AMD EPYC).", "Our DFT code, r²SCAN single point with band energies (12 atoms, 54 k-points, bands at 4 k-points): 16 s on 4 vCPUs (AMD EPYC).", "Our DFT code, r²SCAN DFPT permittivity and Born charges with their ground state (12 atoms, 45 k-points): 4.2 min on 16 vCPUs (AMD EPYC).", "Our DFT code, r²SCAN DFPT Γ-point phonons with their ground state (12 atoms, 45 k-points): 14 min on 16 vCPUs (AMD EPYC).", "pydefect, finite-size charge corrections, 9 runs: 2 to 3 s each on 4 vCPUs (AMD EPYC), summing to 21 s.", "Its runs, timed or not, include those on the perfect crystal, and the semilocal search for the defect's structures."]}}